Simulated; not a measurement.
{"formula": "Cd3TeSe2", "space_group": "Fdd2", "property": "relaxed structure and formation energy", "method": {"name": "r²SCAN+rVV10", "program": "dft", "known_error": "On compounds with a large volume per atom in our tests, it missed measured formation enthalpies by 0.06 eV per atom and volumes by 1.7% on average. Its competing phases and elements may have used any of our builds. Put on one zero, their energies agreed within 0.13 meV per atom in nine of ten, but about one magnetic run in fifty ended in another state."}, "notes": ["A learned potential took the relaxation's first steps, and DFT finished it. No distortion of lower symmetry was looked for, except any that an order of spins or orbitals brings, so the crystal may be unstable against one.", "The values with spin–orbit coupling rest on a further run, with no atom moved. All the others leave it out.", "The hull is built from a list of measured and predicted phases of these elements, in the same method. Most of those were relaxed by a learned potential and then loosely by DFT, which in a few left the potential's cell as it was.", "A label such as Cd1 counts that element's sites, in the structure's order.", "The formation energy is relative to hcp Cd, trigonal Te and trigonal Se.", "Our list of phases has no other structure of this formula, so none was compared.", "Without spin–orbit coupling, a narrow gap in r²SCAN+rVV10 of a compound of Sb, Te, Hg or Tl can be too wide as well as too narrow.", "With spin–orbit coupling a gap in r²SCAN+rVV10 is usually too narrow, so it needn't be nearer the real one than the gap without."], "caution": "Some of these results are doubtful; see the notes after them.", "values": {"formation_energy_eV_per_atom": -0.649, "energy_above_hull_meV_per_atom": 8, "cohesive_energy_eV_per_atom": 2.63, "band_gap_eV": 0.99, "gap_is_direct": true, "least_direct_gap_eV": 0.99, "density_g_per_cm3": 5.69, "volume_Å3_per_atom": 30.31, "magnetic_order": "none", "formation_energy_with_spin_orbit_eV_per_atom": -0.644, "band_gap_with_spin_orbit_eV": 0.83, "least_direct_gap_with_spin_orbit_eV": 0.83, "dimensions_of_bonding": 3, "is_polar": true, "nearest_neighbours_Å": {"Cd–Se": 2.64, "Cd–Te": 2.8}, "neighbours": {"Cd1 and Cd3": "3 Se at 2.65 to 2.66 Å and 1 Te at 2.81 Å [CdSe₃Te tetrahedron, angles 106 to 114°]", "Cd2": "2 Se at 2.64 Å and 2 Te at 2.80 and 2.81 Å [CdSe₂Te₂ tetrahedron, angles 106 to 115°]", "Te": "4 Cd (1 at 2.80 and 3 at 2.81 Å)", "Se1, Se2 and Se3": "4 Cd at 2.64 to 2.66 Å"}, "lowest_mixture_of_other_formulas": [{"formula": "CdSe", "space_group": "P6_3mc", "share_of_atoms": 0.667, "formation_energy_eV_per_atom": -0.726, "structure_is_from": "the Materials Project"}, {"formula": "CdTe", "space_group": "F-43m", "share_of_atoms": 0.333, "formation_energy_eV_per_atom": -0.517, "structure_is_from": "the Materials Project"}], "energy_above_that_mixture_meV_per_atom": 8}, "structure": {"cell": {"a": 8.821, "b": 26.462, "c": 12.468}, "sites": [["Cd", "16b", 0.0005, 0.2442, 0], ["Cd", "16b", 0.0106, 0.0804, 0.5064], ["Cd", "16b", 0.0111, 0.418, 0.5096], ["Te", "16b", 0.0012, 0.3309, 0.1297], ["Se", "8a", 0, 0, 0.1314], ["Se", "8a", 0, 0, 0.6313], ["Se", "16b", 0.0002, 0.1649, 0.13]], "relaxed_in": "r²SCAN+rVV10", "before_relaxation": {"source": "a calculated one from the Alexandria database", "space_group": "Fdd2", "cell": {"a": 8.957, "b": 26.886, "c": 12.658}, "sites": [["Cd", "16b", 0.0006, 0.245, 0], ["Cd", "16b", 0.0099, 0.0804, 0.5054], ["Cd", "16b", 0.0104, 0.4177, 0.5093], ["Te", "16b", 0.0012, 0.3314, 0.1293], ["Se", "8a", 0, 0, 0.1308], ["Se", "8a", 0, 0, 0.6305], ["Se", "16b", 0.0003, 0.1653, 0.1295]]}}, "notes_on_the_results": {"notes": ["Through their 1 Te and 3 Se, Cd1 and Cd3 each share corners with 12 Cd (Cd–Se/Te–Cd 106 to 113°). Through its 2 Te and 2 Se, Cd2 shares corners with 12 Cd (Cd–Se/Te–Cd 106 to 112°).", "The relaxed crystal is itself among the listed phases, one from Alexandria.", "No moments survive from a start with parallel spins.", "The band gap is direct, at Γ.", "Its band edges weren't searched for again with spin–orbit coupling, so its gap with that may be too wide."]}, "run_times": {"relaxation_and_ground_state": ["The learned potential PET-MAD, first guess at the structure, which DFT may not use (24 atoms): 10 s on 4 vCPUs (AMD EPYC).", "r²SCAN+rVV10 single point, 3 runs (24 atoms): from 34 s (25 k-points) to 1.9 min (15 k-points, spin-polarised) on 4 vCPUs, summing to 3.2 min.", "r²SCAN+rVV10 single point (24 atoms, 72 k-points): 24 s on 16 vCPUs (AMD EPYC).", "r²SCAN+rVV10 relaxation (24 atoms, 32 k-points, 4 steps): 4 s on one H100 GPU.", "r²SCAN+rVV10 single point with band energies (24 atoms, 32 k-points, bands at 45 k-points): 54 s on 16 vCPUs (AMD EPYC).", "r²SCAN+rVV10 single point with band energies (24 atoms, 32 k-points, bands at 4 k-points): 47 s on 4 vCPUs (Intel Xeon 6975P-C).", "r²SCAN+rVV10+SOC single point with band energies (24 atoms, 25 k-points, bands at 7 k-points): 69 s on 16 vCPUs (AMD EPYC).", "Together these used 56 vCPU-minutes and 4 s of an H100."]}}